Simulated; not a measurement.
{"formula": "MnH2I4", "space_group": "P-1", "property": "band gap", "method": {"name": "HSE06, without phonons or spin–orbit coupling, but for the values that name the coupling", "program": "dft", "known_error": "We have no test on such magnets, and in our tests on 44 magnetic insulators of 3d metals HSE06 missed the measured gap by 0.7 eV on average."}, "notes": ["Whether the gap is direct is judged in the zone of the magnetic cell, which is twice as large as the crystal's primitive cell and folds its bands.", "Excitations within a partly filled d shell can absorb light far below this gap.", "That is with the moments along c, and is only an estimate, since a magnet's band edges may be other states in the two methods.", "The remaining notes are on the crystal's structure and ground state.", "r²SCAN+U+rVV10 can choose the wrong magnetic order, or give one to a crystal that really has none."], "structure": {"cell": {"a": 4.164, "b": 6.738, "c": 7.48, "alpha": 91.62, "beta": 90.35, "gamma": 92.82}, "sites": [["Mn", "1a", 0, 0, 0], ["H", "2i", 0.2109, 0.4446, 0.7497], ["I", "2i", 0.0166, 0.7478, 0.3295], ["I", "2i", 0.4827, 0.7651, 0.8347]], "relaxed_in": "r²SCAN+U+rVV10 (U = 1.7 eV on Mn)", "starting_structure": "a calculated one from the Alexandria database"}, "values": {"band_gap_eV": 3.47, "gap_type": "direct", "least_direct_gap_eV": 3.47, "band_gap_with_spin_orbit_eV": 3.38, "sizes_of_the_largest_moments_within_atomic_spheres_μB": {"Mn": 4.61}}, "ground_state": {"method": "r²SCAN+U+rVV10", "program": "dft", "energy_above_hull_meV_per_atom": 38, "band_gap_eV": 2.97, "band_gap_with_spin_orbit_eV": 2.88, "magnetic_order": "antiferromagnetic"}, "notes_on_the_results": {"notes": ["The gap with spin–orbit coupling is HSE06's, less the 0.09 eV that the coupling takes from the gap in r²SCAN+U+rVV10 on this structure."]}, "run_times": {"this_property": ["HSE06 single point with band energies (14 atoms, 20 k-points, bands at 9 k-points, spin-polarised): 54 s on 16 vCPUs (Intel Xeon).", "PBEsol+U single point (14 atoms, 6 k-points, spin-polarised): 8 s on 4 vCPUs (Intel Xeon).", "HSE06 single point (14 atoms, 20 k-points, spin-polarised): 35 s on 16 vCPUs (Intel Xeon).", "Together these used 24 vCPU-minutes."]}}